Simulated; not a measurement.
{"series": "dissociative adsorption, as the strain changes (reaction: SiH₂Cl₂(g) → SiHCl₂* + H*; crystal: Si₀.₇₅Ge₀.₂₅; face: (001)-2×1; cover of the other sites: none; at the two atoms of one dimer (bare Si and bare Si))", "what_changes": "the strain", "about": "These values are gathered from the members' own records, and the series may have further members that aren't given here. A pair of members is compared in the methods that have both. The methods disagree on it if two put it in opposite orders, each by more than any stated margin, and it's otherwise too close to tell if one is within that margin. Signs are counted likewise. A percentage is null where the mean size is within the margin. Agreement between methods doesn't show that they're right.", "quantities": [{"quantity": "the barrier from the lowest earlier minimum on the surface to the saddle, in eV", "methods_and_checks": ["Plane-wave PAW DFT on slabs in the DFT code, with no zero-point terms. A learned potential proposed the structures, r²SCAN+rVV10 converged them, and any other method is a single point on those. This sort of step missed our check against measurements. Against 3 measured activation energies of hydrides' and HCl's sticking on Si(001) and Ge(001), with zero-point terms added and the lowest of our mechanisms for each, r²SCAN+rVV10 was off by 0.33 eV on average (98% of their mean size), and too low in each. On the same structures the error was 0.26 eV (77%) in HSE06-D3(BJ), 0.21 eV (62%) in rev-vdW-DF2, 0.19 eV (57%) in RPBE. An apparent activation energy of sticking is only a rough measure of the saddle's energy from the gas. RPBE has no dispersion term, so can put a state that dispersion binds, as it does a large adsorbed molecule, far too high. The methods' agreement is therefore also counted without it."], "members": [{"member": "that of growth on Si", "r²SCAN+rVV10": 0.32, "HSE06-D3(BJ)": 0.36, "rev-vdW-DF2": 0.36, "RPBE": 0.32}, {"member": "none", "note": "Its own record lists a doubt.", "r²SCAN+rVV10": 0.2, "HSE06-D3(BJ)": 0.24, "rev-vdW-DF2": 0.29, "RPBE": 0.17}], "agreement": {"margin": 0.03, "all methods but RPBE": {"on_each_member's_sign": {"agree": 2, "disagree": 0}, "on_each_pair's_order": {"agree": 1, "disagree": 0}}, "all methods": {"on_each_member's_sign": {"agree": 2, "disagree": 0}, "on_each_pair's_order": {"agree": 1, "disagree": 0}}, "HSE06-D3(BJ) against r²SCAN+rVV10": {"on_each_member's_sign": {"agree": 2, "disagree": 0}, "on_each_pair's_order": {"agree": 1, "disagree": 0}, "mean_difference": 0.04, "mean_absolute_difference_as_percent_of_the_mean_size": 15.4, "mean_absolute_difference_in_changes_between_members_as_percent_of_their_mean_size": 0.0}, "rev-vdW-DF2 against r²SCAN+rVV10": {"on_each_member's_sign": {"agree": 2, "disagree": 0}, "on_each_pair's_order": {"agree": 1, "disagree": 0}, "mean_difference": 0.065, "mean_absolute_difference_as_percent_of_the_mean_size": 25.0, "mean_absolute_difference_in_changes_between_members_as_percent_of_their_mean_size": 41.7}, "RPBE against r²SCAN+rVV10": {"on_each_member's_sign": {"agree": 2, "disagree": 0}, "on_each_pair's_order": {"agree": 1, "disagree": 0}, "mean_difference": -0.015, "mean_absolute_difference_as_percent_of_the_mean_size": 5.8, "mean_absolute_difference_in_changes_between_members_as_percent_of_their_mean_size": 25.0}}}, {"quantity": "the largest rise on the whole way from the reactants to the products, any desorption included, in eV", "methods_and_checks": ["Plane-wave PAW DFT on slabs in the DFT code, with no zero-point terms. A learned potential proposed the structures, r²SCAN+rVV10 converged them, and any other method is a single point on those. This sort of step missed our check against measurements. Against 3 measured activation energies of hydrides' and HCl's sticking on Si(001) and Ge(001), with zero-point terms added and the lowest of our mechanisms for each, r²SCAN+rVV10 was off by 0.33 eV on average (98% of their mean size), and too low in each. On the same structures the error was 0.26 eV (77%) in HSE06-D3(BJ), 0.21 eV (62%) in rev-vdW-DF2, 0.19 eV (57%) in RPBE. An apparent activation energy of sticking is only a rough measure of the saddle's energy from the gas. RPBE has no dispersion term, so can put a state that dispersion binds, as it does a large adsorbed molecule, far too high. The methods' agreement is therefore also counted without it."], "members": [{"member": "that of growth on Si", "r²SCAN+rVV10": 0.32, "HSE06-D3(BJ)": 0.36, "rev-vdW-DF2": 0.36, "RPBE": 0.59}, {"member": "none", "note": "Its own record lists a doubt.", "r²SCAN+rVV10": 0.2, "HSE06-D3(BJ)": 0.24, "rev-vdW-DF2": 0.29, "RPBE": 0.38}], "agreement": {"margin": 0.03, "all methods but RPBE": {"on_each_member's_sign": {"agree": 2, "disagree": 0}, "on_each_pair's_order": {"agree": 1, "disagree": 0}}, "all methods": {"on_each_member's_sign": {"agree": 2, "disagree": 0}, "on_each_pair's_order": {"agree": 1, "disagree": 0}}, "HSE06-D3(BJ) against r²SCAN+rVV10": {"on_each_member's_sign": {"agree": 2, "disagree": 0}, "on_each_pair's_order": {"agree": 1, "disagree": 0}, "mean_difference": 0.04, "mean_absolute_difference_as_percent_of_the_mean_size": 15.4, "mean_absolute_difference_in_changes_between_members_as_percent_of_their_mean_size": 0.0}, "rev-vdW-DF2 against r²SCAN+rVV10": {"on_each_member's_sign": {"agree": 2, "disagree": 0}, "on_each_pair's_order": {"agree": 1, "disagree": 0}, "mean_difference": 0.065, "mean_absolute_difference_as_percent_of_the_mean_size": 25.0, "mean_absolute_difference_in_changes_between_members_as_percent_of_their_mean_size": 41.7}, "RPBE against r²SCAN+rVV10": {"on_each_member's_sign": {"agree": 2, "disagree": 0}, "on_each_pair's_order": {"agree": 1, "disagree": 0}, "mean_difference": 0.225, "mean_absolute_difference_as_percent_of_the_mean_size": 86.5, "mean_absolute_difference_in_changes_between_members_as_percent_of_their_mean_size": 75.0}}}, {"quantity": "the saddle's energy from the gas, in eV", "methods_and_checks": ["Plane-wave PAW DFT on slabs in the DFT code, with no zero-point terms. A learned potential proposed the structures, r²SCAN+rVV10 converged them, and any other method is a single point on those. This sort of step missed our check against measurements. Against 3 measured activation energies of hydrides' and HCl's sticking on Si(001) and Ge(001), with zero-point terms added and the lowest of our mechanisms for each, r²SCAN+rVV10 was off by 0.33 eV on average (98% of their mean size), and too low in each. On the same structures the error was 0.26 eV (77%) in HSE06-D3(BJ), 0.21 eV (62%) in rev-vdW-DF2, 0.19 eV (57%) in RPBE. An apparent activation energy of sticking is only a rough measure of the saddle's energy from the gas. RPBE has no dispersion term, so can put a state that dispersion binds, as it does a large adsorbed molecule, far too high. The methods' agreement is therefore also counted without it."], "members": [{"member": "that of growth on Si", "r²SCAN+rVV10": -0.08, "HSE06-D3(BJ)": -0.22, "rev-vdW-DF2": -0.01, "RPBE": 0.59}, {"member": "none", "note": "Its own record lists a doubt.", "r²SCAN+rVV10": -0.24, "HSE06-D3(BJ)": -0.37, "rev-vdW-DF2": -0.15, "RPBE": 0.38}], "agreement": {"margin": 0.03, "all methods but RPBE": {"on_each_member's_sign": {"agree": 1, "disagree": 0, "too_close_to_tell": 1}, "on_each_pair's_order": {"agree": 1, "disagree": 0}}, "all methods": {"on_each_member's_sign": {"agree": 0, "disagree": 2}, "on_each_pair's_order": {"agree": 1, "disagree": 0}}, "HSE06-D3(BJ) against r²SCAN+rVV10": {"on_each_member's_sign": {"agree": 2, "disagree": 0}, "on_each_pair's_order": {"agree": 1, "disagree": 0}, "mean_difference": -0.135, "mean_absolute_difference_as_percent_of_the_mean_size": 84.4, "mean_absolute_difference_in_changes_between_members_as_percent_of_their_mean_size": 6.3}, "rev-vdW-DF2 against r²SCAN+rVV10": {"on_each_member's_sign": {"agree": 1, "disagree": 0, "too_close_to_tell": 1}, "on_each_pair's_order": {"agree": 1, "disagree": 0}, "mean_difference": 0.08, "mean_absolute_difference_as_percent_of_the_mean_size": 50.0, "mean_absolute_difference_in_changes_between_members_as_percent_of_their_mean_size": 12.5}, "RPBE against r²SCAN+rVV10": {"on_each_member's_sign": {"agree": 0, "disagree": 2}, "on_each_pair's_order": {"agree": 1, "disagree": 0}, "mean_difference": 0.645, "mean_absolute_difference_as_percent_of_the_mean_size": 403.1, "mean_absolute_difference_in_changes_between_members_as_percent_of_their_mean_size": 31.2}}}, {"quantity": "the adsorption energy, in eV", "methods_and_checks": ["Plane-wave PAW DFT on slabs in the DFT code, with no zero-point terms. A learned potential proposed the structures, r²SCAN+rVV10 converged them, and any other method is a single point on those. This sort of step missed our check against measurements. Against 3 measured activation energies of hydrides' and HCl's sticking on Si(001) and Ge(001), with zero-point terms added and the lowest of our mechanisms for each, r²SCAN+rVV10 was off by 0.33 eV on average (98% of their mean size), and too low in each. On the same structures the error was 0.26 eV (77%) in HSE06-D3(BJ), 0.21 eV (62%) in rev-vdW-DF2, 0.19 eV (57%) in RPBE. An apparent activation energy of sticking is only a rough measure of the saddle's energy from the gas. RPBE has no dispersion term, so can put a state that dispersion binds, as it does a large adsorbed molecule, far too high. The methods' agreement is therefore also counted without it."], "members": [{"member": "that of growth on Si", "r²SCAN+rVV10": -0.41, "HSE06-D3(BJ)": -0.58, "rev-vdW-DF2": -0.37, "RPBE": 0.27}, {"member": "none", "note": "Its own record lists a doubt.", "r²SCAN+rVV10": -0.44, "HSE06-D3(BJ)": -0.61, "rev-vdW-DF2": -0.44, "RPBE": 0.2}], "agreement": {"margin": 0.03, "all methods but RPBE": {"on_each_member's_sign": {"agree": 2, "disagree": 0}, "on_each_pair's_order": {"agree": 0, "disagree": 0, "too_close_to_tell": 1}}, "all methods": {"on_each_member's_sign": {"agree": 0, "disagree": 2}, "on_each_pair's_order": {"agree": 0, "disagree": 0, "too_close_to_tell": 1}}, "HSE06-D3(BJ) against r²SCAN+rVV10": {"on_each_member's_sign": {"agree": 2, "disagree": 0}, "on_each_pair's_order": {"agree": 0, "disagree": 0, "too_close_to_tell": 1}, "mean_difference": -0.17, "mean_absolute_difference_as_percent_of_the_mean_size": 40.0, "mean_absolute_difference_in_changes_between_members_as_percent_of_their_mean_size": 0.0}, "rev-vdW-DF2 against r²SCAN+rVV10": {"on_each_member's_sign": {"agree": 2, "disagree": 0}, "on_each_pair's_order": {"agree": 0, "disagree": 0, "too_close_to_tell": 1}, "mean_difference": 0.02, "mean_absolute_difference_as_percent_of_the_mean_size": 4.7, "mean_absolute_difference_in_changes_between_members_as_percent_of_their_mean_size": 133.3}, "RPBE against r²SCAN+rVV10": {"on_each_member's_sign": {"agree": 0, "disagree": 2}, "on_each_pair's_order": {"agree": 0, "disagree": 0, "too_close_to_tell": 1}, "mean_difference": 0.66, "mean_absolute_difference_as_percent_of_the_mean_size": 155.3, "mean_absolute_difference_in_changes_between_members_as_percent_of_their_mean_size": 133.3}}}, {"quantity": "the reaction energy, in eV", "methods_and_checks": ["Plane-wave PAW DFT on slabs in the DFT code, with no zero-point terms. A learned potential proposed the structures, r²SCAN+rVV10 converged them, and any other method is a single point on those. This sort of step missed our check against measurements. Against 3 measured activation energies of hydrides' and HCl's sticking on Si(001) and Ge(001), with zero-point terms added and the lowest of our mechanisms for each, r²SCAN+rVV10 was off by 0.33 eV on average (98% of their mean size), and too low in each. On the same structures the error was 0.26 eV (77%) in HSE06-D3(BJ), 0.21 eV (62%) in rev-vdW-DF2, 0.19 eV (57%) in RPBE. An apparent activation energy of sticking is only a rough measure of the saddle's energy from the gas. RPBE has no dispersion term, so can put a state that dispersion binds, as it does a large adsorbed molecule, far too high. The methods' agreement is therefore also counted without it."], "members": [{"member": "that of growth on Si", "r²SCAN+rVV10": -2.41, "HSE06-D3(BJ)": -2.56, "rev-vdW-DF2": -2.19, "RPBE": -1.5}, {"member": "none", "note": "Its own record lists a doubt. In RPBE another of its products lies lower.", "r²SCAN+rVV10": -2.43, "HSE06-D3(BJ)": -2.56, "rev-vdW-DF2": -2.21, "RPBE": -1.55}], "agreement": {"margin": 0.03, "all methods but RPBE": {"on_each_member's_sign": {"agree": 2, "disagree": 0}, "on_each_pair's_order": {"agree": 0, "disagree": 0, "too_close_to_tell": 1}}, "all methods": {"on_each_member's_sign": {"agree": 2, "disagree": 0}, "on_each_pair's_order": {"agree": 0, "disagree": 0, "too_close_to_tell": 1}}, "HSE06-D3(BJ) against r²SCAN+rVV10": {"on_each_member's_sign": {"agree": 2, "disagree": 0}, "on_each_pair's_order": {"agree": 0, "disagree": 0, "too_close_to_tell": 1}, "mean_difference": -0.14, "mean_absolute_difference_as_percent_of_the_mean_size": 5.8, "mean_absolute_difference_in_changes_between_members_as_percent_of_their_mean_size": null}, "rev-vdW-DF2 against r²SCAN+rVV10": {"on_each_member's_sign": {"agree": 2, "disagree": 0}, "on_each_pair's_order": {"agree": 0, "disagree": 0, "too_close_to_tell": 1}, "mean_difference": 0.22, "mean_absolute_difference_as_percent_of_the_mean_size": 9.1, "mean_absolute_difference_in_changes_between_members_as_percent_of_their_mean_size": null}, "RPBE against r²SCAN+rVV10": {"on_each_member's_sign": {"agree": 2, "disagree": 0}, "on_each_pair's_order": {"agree": 0, "disagree": 0, "too_close_to_tell": 1}, "mean_difference": 0.895, "mean_absolute_difference_as_percent_of_the_mean_size": 37.0, "mean_absolute_difference_in_changes_between_members_as_percent_of_their_mean_size": null}}}]}